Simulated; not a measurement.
{"title": "Hydrogen abstraction by a radical, on α-cristobalite SiO₂(101) with 4.9 single silanols per nm²: first InMe₃ binds at O–H and loses Me as CH₄; and in this step the radical O takes a hydrogen from the grafted group's Me", "sort": "hydrogen abstraction by a radical", "process": "Steps of this sort occur in a plasma's half-cycle of atomic layer deposition. These molecules and this surface are one of many combinations that were calculated for comparison, and need not be a working process.", "equation": "O–InMe₂* + O → O–InMe(CH₂)* + OH", "notation": "A star marks what is bound to the surface. The atoms before a grafted atom count the surface's hydrogens that its ligands have taken, and it may be bonded to more. Me is methyl.", "surface": "α-cristobalite SiO₂(101) with 4.9 single silanols per nm², carrying the product of O–H* + InMe₃ → O–InMe₂* + CH₄. Its In atom is bonded to one O and one OH of the face's own", "molecules": ["InMe₃, trimethylindium (TMIn)", "O, oxygen atom"], "series": [{"series": "on several surfaces: first InMe₃ binds at X–H and loses Me as CH₄; and in this step the radical O takes a hydrogen from the grafted group's Me", "what_changes": "the surface", "here": "α-cristobalite SiO₂(101) with 4.9 single silanols per nm²"}, {"series": "on α-cristobalite SiO₂(101) with 4.9 single silanols per nm²: first MMe₃ binds at O–H and loses Me as CH₄; and in this step the radical O takes a hydrogen from the grafted group's Me", "what_changes": "the central atom M", "here": "In"}, {"series": "on α-cristobalite SiO₂(101) with 4.9 single silanols per nm²: first InL₃ binds at O–H and loses L as HL; and in this step the radical O takes a hydrogen from the grafted group's L", "what_changes": "the ligand L", "here": "Me"}, {"series": "on α-cristobalite SiO₂(101) with 4.9 single silanols per nm²: first a precursor of In binds at O–H and loses Me as CH₄; and in this step the radical O takes a hydrogen from the grafted group's Me", "what_changes": "the rest of the precursor", "here": "InMe₃"}, {"series": "on α-cristobalite SiO₂(101) with 4.9 single silanols per nm²: first InMe₃ binds at O–H and loses Me as CH₄; and in this step the radical R takes a hydrogen from the grafted group's Me", "what_changes": "the radical R", "here": "O"}], "method": {"slab": "The slab was cut from the bulk crystal, with two sheets of tetrahedra. Its lowest layers are held at the bulk's places, and their cut bonds are capped with H. Its top was annealed with the learned potential PET-MAD-S 1.6, and r²SCAN+rVV10 then chose among several forms. The cell has r²SCAN+rVV10's own lattice constants. For this record DFT relaxed all but the 40 held atoms of the slab's 120 (InSi₃₂C₂H₂₁O₆₄), in a periodic cell of 12.86 by 12.86 Å at 99° (1.63 nm²) that is 25 Å high. Any DFT that went into making the slab beforehand, as for its lattice constants, was done in our DFT code, another plane-wave PAW code.", "dft": "Plane-wave PAW DFT in VASP 6.6.1, with a cutoff of 500 eV, the Γ point alone, Gaussian smearing of 0.01 eV and a dipole correction. Each gas is one molecule in a box, at the same cutoff. The PAW datasets are VASP's C_GW_new, H_GW, In_d, O_GW_new and Si, whose projectors are applied in real space on slabs. Structures were converged on r²SCAN+rVV10's own forces, to 0.03 eV/Å unless a doubt says otherwise, by our optimiser, in which a learned potential only chooses the next point. Each energy is then a single point from a fresh start, with its total moment held at a whole number. Where a closed shell on a slab had orbitals that polarise easily, or a narrow gap, a start with opposed moments was tried too, and a triplet if that won, if the gap was narrow or, in r²SCAN+rVV10, if one atom had filled and empty levels close together. A molecule with a small gap was tried at other total moments. Other methods began from r²SCAN+rVV10's moments, and on a slab kept an open shell's total. The lowest state is given, and that search can miss a lower one. The values in HSE06-D3(BJ), rev-vdW-DF2 and RPBE are such single points on r²SCAN+rVV10's structures, and not those methods' own minima or saddles. RPBE has no dispersion term, so can put a state that dispersion binds, as it does a large adsorbed molecule, far too high. Short launches in RPBE start each run, seed its spins, and print the charges of r²SCAN+rVV10's orbitals, which they then hold still. Their energies and forces, of which VASP can warn, aren't used.", "search": "The radical was set down by rule at the 2 most open sites, and the path was sought in DFT from there, with no wider search. Each saddle has a negative curvature in DFT, and was followed down on both sides. Another path, or another reaction altogether, may exist.", "zero_point_terms": "They are harmonic, from the vibrations of 6 atoms at and around the reacting bonds, with all the others held. Each is for r²SCAN+rVV10's own states, and needn't suit a method whose value is between others. DFT's are from central differences of 0.03 Å, which soften the turning of an X–H, so that a free H₂'s or HF's reads up to about 200i cm⁻¹. "}, "known_errors": ["This sort of step hasn't been checked against measurements. Where 17 of our saddles' energies from the gas were set against experiments, mostly for small molecules on silicon and metals, r²SCAN+rVV10 was off by 0.38 eV on average (70% of their mean size), and too low in 16. On the same structures the error was 0.30 eV (55%) in rev-vdW-DF2, 0.28 eV (51%) in RPBE. These checks, and any counts of repeated searches, are from calculations in our DFT code, another code. On our DFT code's structures for 81 cases, VASP's barriers and energies differed from that code's by a mean 0.016 eV in r²SCAN+rVV10 (1.4% of their mean size), by 0.009 eV or less in HSE06-D3(BJ) and RPBE (under 1%), and by 0.031 eV in rev-vdW-DF2 (3%). In the 38 quickest of 64 cases that were repeated whole, r²SCAN+rVV10's values differed by a median 0.013 eV (1%). But three of those searches ended with another path or site, and had values up to fourfold, or 1.5 eV, apart.", "In our DFT code, a finer k-mesh moved barriers and reaction energies by under 0.01 eV on average (under 1%), and by 0.17 eV at most.", "Energies are electronic ones, extrapolated to no smearing, with no zero-point, thermal or entropy terms and no spin–orbit coupling. They hold for this slab and coverage, and the slab's size wasn't varied for this case."], "reacting_bonds": {"site_and_mechanism": "from a CH₃ bonded to one In", "bonds_to_form": ["O121–H120"], "bonds_to_break": ["C117–H120"]}, "outcome": "One saddle was found on the path. The path's largest rise is from the path's end to the products apart.", "values": [{"quantity": "barrier", "definition": "The energy of the saddle less that of the path's start.", "eV": {"r²SCAN+rVV10": 0.13, "HSE06-D3(BJ)": 0.17, "rev-vdW-DF2": 0.14, "RPBE": 0.15}, "agreement": "The slab's 3 methods with dispersion span 0.04 eV, or 31% of r²SCAN+rVV10's value.", "zero_point_term_to_add_eV": {"r²SCAN+rVV10": -0.15}}, {"quantity": "saddle's energy from the gas", "definition": "The energy of the saddle less that of the reactants apart. It's negative where the saddle lies below the gas's level.", "eV": {"r²SCAN+rVV10": -0.3, "HSE06-D3(BJ)": -0.04, "rev-vdW-DF2": -0.41, "RPBE": -0.19}, "agreement": "The slab's 3 methods with dispersion agree on the sign, and span 0.37 eV, or 123% of r²SCAN+rVV10's value. RPBE, without dispersion, has the same sign as r²SCAN+rVV10.", "zero_point_term_to_add_eV": {"r²SCAN+rVV10": -0.13}}, {"quantity": "reverse barrier", "definition": "The energy of the saddle less that of the path's end.", "eV": {"r²SCAN+rVV10": 0.2, "HSE06-D3(BJ)": 0.26, "rev-vdW-DF2": 0.06, "RPBE": 0.13}, "agreement": "The slab's 3 methods with dispersion span 0.20 eV, or 100% of r²SCAN+rVV10's value.", "zero_point_term_to_add_eV": {"r²SCAN+rVV10": -0.05}}, {"quantity": "largest rise", "definition": "Each method's own largest rise from one state to a later one, between the reactants and the products, among the states that it calculated. In r²SCAN+rVV10 it's from the path's end to the products apart.", "eV": {"r²SCAN+rVV10": 0.33, "HSE06-D3(BJ)": 0.29, "rev-vdW-DF2": 0.48, "RPBE": 0.18}, "agreement": "The slab's 3 methods with dispersion span 0.19 eV, or 58% of r²SCAN+rVV10's value.", "zero_point_term_to_add_eV": {"r²SCAN+rVV10": -0.07}}, {"quantity": "adsorption energy", "definition": "The energy of the path's start less that of the reactants apart. It's negative where the gas binds, before it reacts. That state is only where the aimed path led, and no other place was searched.", "eV": {"r²SCAN+rVV10": -0.44, "HSE06-D3(BJ)": -0.21, "rev-vdW-DF2": -0.56, "RPBE": -0.33}, "agreement": "The slab's 3 methods with dispersion agree on the sign, and span 0.35 eV, or 80% of r²SCAN+rVV10's value. RPBE, without dispersion, has the same sign as r²SCAN+rVV10.", "zero_point_term_to_add_eV": {"r²SCAN+rVV10": 0.03}}, {"quantity": "reaction energy", "definition": "The energy of the products apart less that of the reactants apart. It's negative where the step releases energy. The surface after was relaxed from this path's end, and may not be in its lowest form.", "eV": {"r²SCAN+rVV10": -0.17, "HSE06-D3(BJ)": -0.01, "rev-vdW-DF2": -0.08, "RPBE": -0.15}, "agreement": "The slab's 3 methods with dispersion agree on the sign, and span 0.16 eV, or 94% of r²SCAN+rVV10's value. RPBE, without dispersion, has the same sign as r²SCAN+rVV10.", "zero_point_term_to_add_eV": {"r²SCAN+rVV10": -0.14}}, {"quantity": "reaction energy before anything leaves", "definition": "The energy of the path's end less that of the reactants apart.", "eV": {"r²SCAN+rVV10": -0.51, "HSE06-D3(BJ)": -0.29, "rev-vdW-DF2": -0.47, "RPBE": -0.31}, "agreement": "The slab's 3 methods with dispersion agree on the sign, and span 0.22 eV, or 43% of r²SCAN+rVV10's value. RPBE, without dispersion, has the same sign as r²SCAN+rVV10.", "zero_point_term_to_add_eV": {"r²SCAN+rVV10": -0.07}}, {"quantity": "desorption energy of what leaves", "definition": "The energy of the products apart less that of the path's end. It includes the surface's relaxation afterwards, and no barrier to it was searched for.", "eV": {"r²SCAN+rVV10": 0.33, "HSE06-D3(BJ)": 0.29, "rev-vdW-DF2": 0.39, "RPBE": 0.17}, "agreement": "The slab's 3 methods with dispersion agree on the sign, and span 0.10 eV, or 30% of r²SCAN+rVV10's value. RPBE, without dispersion, has the same sign as r²SCAN+rVV10.", "zero_point_term_to_add_eV": {"r²SCAN+rVV10": -0.07}}], "rate_constants": {"about": "log₁₀ of rates in s⁻¹ over one saddle at one site, by harmonic transition-state theory. Each takes its method's energies, and r²SCAN+rVV10's quantum vibrations of the atoms that the zero-point terms cover, with those under 50 cm⁻¹ raised to that. The spread is that of the methods with dispersion. It isn't the whole error, since tunnelling, other paths, anharmonic motion and the other atoms' entropy are left out. None is given where a barrier is too low for the theory, or from a molecule that the method binds by under 3kT. They haven't been checked against measurements, and aren't rates of growth or etching.", "tables": [{"of": "Backwards from the path's end over the saddle. The molecule can desorb instead, so this doesn't rank gases by how readily they react.", "rates": [{"celsius": 100, "log10_per_second": {"r²SCAN+rVV10": 10.2, "HSE06-D3(BJ)": 9.4, "rev-vdW-DF2": null, "RPBE": 11.2}}, {"celsius": 200, "log10_per_second": {"r²SCAN+rVV10": 10.5, "HSE06-D3(BJ)": 10.0, "rev-vdW-DF2": null, "RPBE": null}}, {"celsius": 300, "log10_per_second": {"r²SCAN+rVV10": 10.8, "HSE06-D3(BJ)": 10.3, "rev-vdW-DF2": null, "RPBE": null}}, {"celsius": 400, "log10_per_second": {"r²SCAN+rVV10": 11.0, "HSE06-D3(BJ)": 10.6, "rev-vdW-DF2": null, "RPBE": null}}]}]}, "notes": ["A separate search over sites and conformers found no product of this equation alone that lies more than 0.05 eV below this path's.", "HSE06-D3(BJ)'s exact exchange is on VASP's coarser grid (PRECFOCK = Fast). "], "states": {"about": "All of these are r²SCAN+rVV10's, unless a key names another method. An atom's number is its place in the cell, and a bonded neighbour is any atom within about 1.3 times the sum of the covalent radii, which at a saddle can be a mere contact. Energies count from the surface before the step, with any arriving gas far away. An imaginary wavenumber is from DFT's curvature along a direction that the optimiser's model gave, so its size is roughly a lower limit. Stiff vibrations are the harmonic ones above 1300 cm⁻¹, of the atoms around the reacting bonds alone. An atom's moment is that within its Voronoi cell. A slab's gap and edges are those of the whole thin slab at its k-points, surface states and underside included, so they aren't the material's own. Where a molecule has no bound empty level, its LUMO is a state of its box. The dipole is the whole cell's, and is positive where its positive end is on top. Bader's charges are from VASP's smooth valence density, in basins that critic2 found, and in tests lay up to 0.23 e from those of our DFT code (about 6% of Si's, and 10% of H's). ", "in_order": [{"state": "the surface before the step", "is": "a minimum", "lengths_Å": {"C117–H120": 1.09}, "stiff_vibrations_per_cm": [1446, 1450, 3036, 3131, 3139], "bonded_neighbours_Å": {"C117": "H119 1.09, H120 1.09, H118 1.09, In112 2.14", "H120": "C117 1.09"}, "bader_charges_e": {"C117": -0.37, "H120": 0.01}, "gap_eV": {"r²SCAN+rVV10": 5.19, "HSE06-D3(BJ)": 5.89}, "band_edges_from_the_vacuum_eV": {"r²SCAN+rVV10": {"highest_filled": -6.59, "lowest_empty": -1.4}, "HSE06-D3(BJ)": {"highest_filled": -7.14, "lowest_empty": -1.25}}, "dipole_e_Å": 0.17}, {"state": "the arriving gas", "is": "an atom of O", "bonded_neighbours_Å": {"O121": "none"}, "bader_charges_e": {"O121": 0.0}, "moments_muB": {"molecule": 2.0, "O121": 2.0}}, {"state": "the path's start", "is": "a minimum", "energy_eV": -0.44, "lengths_Å": {"O121–H120": 2.22, "C117–H120": 1.09}, "stiff_vibrations_per_cm": [1388, 1419, 3029, 3153, 3184], "bonded_neighbours_Å": {"C117": "H118 1.09, H119 1.09, H120 1.09, In112 2.19", "H120": "C117 1.09", "O121": "none"}, "bader_charges_e": {"C117": -0.35, "H120": 0.03, "O121": -0.25}, "moments_muB": {"cell": 2.0, "O121": 1.68, "C117": 0.14}, "gap_eV": {"r²SCAN+rVV10": 1.75, "HSE06-D3(BJ)": 2.64}, "dipole_e_Å": 0.21}, {"state": "the saddle", "is": "a saddle", "energy_eV": -0.3, "lengths_Å": {"O121–H120": 1.33, "C117–H120": 1.22}, "angles_deg": {"C117–H120–O121": 163}, "imaginary_wavenumber_per_cm": 319, "stiff_vibrations_per_cm": [1347, 1424, 3067, 3151], "bonded_neighbours_Å": {"C117": "H118 1.09, H119 1.09, H120 1.22, In112 2.17", "H120": "C117 1.22", "O121": "none"}, "bader_charges_e": {"C117": -0.46, "H120": 0.26, "O121": -0.36}, "moments_muB": {"cell": 2.0, "O121": 1.45, "C117": 0.33}, "gap_eV": {"r²SCAN+rVV10": 1.77, "HSE06-D3(BJ)": 2.79}, "dipole_e_Å": 0.17}, {"state": "the path's end", "is": "a minimum", "energy_eV": -0.51, "lengths_Å": {"O121–H120": 1.0, "C117–H120": 1.95}, "stiff_vibrations_per_cm": [1326, 3068, 3172, 3195], "bonded_neighbours_Å": {"C117": "H118 1.09, H119 1.09, In112 2.14", "H120": "O121 1.00", "O121": "H120 1.00"}, "bader_charges_e": {"C117": -0.54, "H120": 0.59, "O121": -0.61}, "moments_muB": {"cell": 2.0, "O121": 1.0, "C117": 0.7, "H120": 0.14}, "gap_eV": {"r²SCAN+rVV10": 0.73, "HSE06-D3(BJ)": 1.92}, "dipole_e_Å": 0.27}, {"state": "the surface after the step", "is": "a minimum", "stiff_vibrations_per_cm": [1341, 3073, 3179], "bonded_neighbours_Å": {"C117": "H118 1.09, H119 1.09, In112 2.13"}, "bader_charges_e": {"C117": -0.5}, "moments_muB": {"cell": 1.0, "C117": 0.73}, "gap_eV": {"r²SCAN+rVV10": 3.05, "HSE06-D3(BJ)": 3.78}, "band_edges_from_the_vacuum_eV": {"r²SCAN+rVV10": {"highest_filled": -6.52, "lowest_empty": -3.47}, "HSE06-D3(BJ)": {"highest_filled": -7.01, "lowest_empty": -3.23}}, "dipole_e_Å": 0.22}, {"state": "the leaving gas", "is": "a molecule of HO", "lengths_Å": {"O121–H120": 0.97}, "stiff_vibrations_per_cm": [3684], "bonded_neighbours_Å": {"H120": "O121 0.97", "O121": "H120 0.97"}, "bader_charges_e": {"H120": 0.6, "O121": -0.6}, "moments_muB": {"molecule": 1.0, "O121": 0.95}, "homo_lumo_gap_eV": {"r²SCAN+rVV10": 2.33, "HSE06-D3(BJ)": 4.09}}]}, "structures": {"about": "Positions in Å of the reacting groups and the atoms that hold them, with the vacuum along +z. The slab is periodic in its plane, so two bonded atoms may be printed a cell apart. The minima and saddles are r²SCAN+rVV10's.", "the path's start": "In112 2.77 11.47 15.34; C117 2.94 9.37 15.96; H118 2.27 9.12 16.77; H119 2.68 8.87 15.03; H120 3.99 9.28 16.24; O121 3.75 7.11 15.85", "the saddle": "In112 2.77 11.31 15.33; C117 2.48 9.22 15.86; H118 1.90 9.05 16.77; H119 2.08 8.62 15.04; H120 3.58 8.77 16.10; O121 4.60 7.94 16.29", "the path's end": "In112 2.75 11.38 15.35; C117 2.53 9.35 15.98; H118 2.25 9.07 17.00; H119 2.32 8.57 15.24; H120 4.14 8.36 16.43; O121 4.90 7.72 16.35"}, "run_times": ["search for the lowest product with the learned potential PET-MAD and D3(BJ), 2 runs (121 to 125 atoms): 251 to 471 s each on 16 vCPUs (Intel Xeon).", "first guesses at the step's saddles with the learned potential PET-MAD and D3(BJ) (125 atoms): 348 s on 16 vCPUs (Intel Xeon).", "relaxations with a learned potential, and not DFT (120 atoms): 27 s on one shared H100.", "checks of the proposed structures with the learned potential PET-MAD and D3(BJ) (125 atoms): 53 s on 8 vCPUs (AMD EPYC).", "r²SCAN+rVV10 relaxation in VASP, with the learned potential PET-MAD choosing the steps (112 atoms): 765 s on 16 vCPUs (AMD EPYC).", "r²SCAN+rVV10 single point in VASP, after a rough start in RPBE, 14 runs (112 to 121 atoms): 227 to 4,197 s each on 32 vCPUs (AMD EPYC, Intel Xeon).", "r²SCAN+rVV10 relaxation of a molecule in VASP, with the learned potential PET-MAD choosing the steps, 3 runs (1 to 13 atoms): 120 to 1,842 s each on 8 vCPUs (AMD EPYC).", "r²SCAN+rVV10 single point of a molecule in VASP, after a rough start in RPBE, 3 runs (1 to 13 atoms): 201 to 421 s each on 8 vCPUs (AMD EPYC).", "r²SCAN+rVV10 relaxation in VASP, with the learned potential PET-MAD choosing the steps, 10 runs (119 to 120 atoms): 259 to 1,309 s each on 32 vCPUs (AMD EPYC, Intel Xeon).", "r²SCAN+rVV10 search for saddles and their ends in VASP, with the learned potential PET-MAD choosing the steps (121 atoms): 30,080 s on 32 vCPUs (AMD EPYC).", "rev-vdW-DF2 single point of a molecule in VASP, after a rough start in RPBE, 2 runs (1 to 2 atoms): 119 to 205 s each on 8 vCPUs (AMD EPYC).", "RPBE single point of a molecule in VASP, after a rough start in RPBE, 2 runs (1 to 2 atoms): 58 to 118 s each on 8 vCPUs (AMD EPYC).", "HSE06-D3(BJ) single point of a molecule in VASP, after a rough start in RPBE, 2 runs (1 to 2 atoms): 56 to 144 s each on 8 vCPUs (AMD EPYC).", "rev-vdW-DF2 single point in VASP, after a rough start in RPBE, 5 runs (119 to 121 atoms): 214 to 649 s each on 16 vCPUs (AMD EPYC, Intel Xeon).", "RPBE single point in VASP, after a rough start in RPBE, 5 runs (119 to 121 atoms): 201 to 417 s each on 16 vCPUs (AMD EPYC, Intel Xeon).", "HSE06-D3(BJ) single point in VASP, after a rough start in RPBE, 5 runs (119 to 121 atoms): 403 to 2,174 s each on 32 vCPUs (AMD EPYC, Intel Xeon).", "r²SCAN+rVV10 force constants by finite differences in VASP, 5 runs (119 to 121 atoms): 1,964 to 7,995 s each on 32 vCPUs (AMD EPYC, Intel Xeon).", "r²SCAN+rVV10 force constants by finite differences in VASP, 2 runs (1 to 2 atoms): 680 to 811 s each on 8 vCPUs (AMD EPYC)."]}